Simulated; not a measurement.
{"material": "amorphous SiO₂/largely crystalline HfO₂ with an oxide layer of Tl, at 3.6×10¹⁴ cations/cm²", "family": "thinner and thicker dipole layers between amorphous silica and largely crystalline hafnia", "design": {"dopant": "Tl", "codopant": null, "share": 50, "cations": 4}, "added_cations_1e14_per_cm2": {"Tl": 3.63}, "method": "Learned potentials made this structure. NEP89 quenched the two films, and PET-MAD relaxed them, and then, with every mass set to 25 u, melted the middle of the stack at 5000 K, held it at 3200 K for 4.5 ps, cooled it to 1400 K in 9 ps and then to 100 K, and relaxed it. r²SCAN at 500 eV (PAW, Γ point, dipole correction) then relaxed it for up to 12 steps, towards 0.12 eV/Å. Atoms tagged 0 stayed where the potentials put them, and those tagged 2 moved as one body. The undoped stacks' and crystalline oxides' values were calculated beforehand in the DFT code, with the same PAW files. A threshold shift is the vacuum step of a blank, which is the same stack with a layer of HfO₂, less this stack's. The blank's layer has as many cations as this one. What HSE06 adds to the blank is taken from a blank with eight. No cell was tested for whether bonds still join the silica to the hafnia.", "check_against_measurements": "At this dose the method failed its check. With La, Al and Y, mean shifts from the blank were 0.165 V off, where predicting no shift gives 0.166, though the three came out in the measured order. From the stack with no layer, which wasn't the check's zero, they were 0.05 V off. The measured values were interpolated or scaled from other doses, and the other elements and quantities are unchecked at this one. No measured shift was compared for Tl.", "limits": "There is no silicon channel, gate metal or fixed charge, and the layer was put at the interface by hand. The potentials have no explicit long-range electrostatics. PET-MAD's energies favour large dipoles more than r²SCAN's do, so it probably exaggerates differences between layers. The slab's free faces can set its gap. The melt's height is fixed by an assumed volume for each oxide, which the added thickness mostly repeats.", "note": "This is one small glass. Its step scatters from glass to glass by 0.6 to 1.2 V, depending on the layer, so only the mean of many is a prediction. A state's shares are as the DFT code divides it among the atoms, and another division would give other shares.", "zero_of_the_shifts": "The blank only adds HfO₂ to HfO₂, which should shift nothing, yet its vacuum step lies 0.21 ± 0.05 V from that of the stack with no layer, for an unknown cause. So the zero of these shifts is unsure by about that much, and those from the blank were mostly more negative than the measured ones.", "threshold_shift_of_all_cells_V": {"mean": -0.675, "standard_error": 0.078, "cells": 127, "mean_from_the_stack_with_no_layer": -0.463}, "r2SCAN": {"vacuum_step_hafnia_less_silica_eV": 0.204, "slab_gap_eV": 3.392, "highest_filled_state_shares": {"O": 0.63, "Si": 0.0, "Hf": 0.04, "Tl": 0.33}, "lowest_empty_state_shares": {"O": 0.44, "Si": 0.04, "Hf": 0.05, "Tl": 0.46}, "threshold_shift_V": -0.495, "largest_force_left_eV_per_angstrom": 0.034, "dopants": {"Tl": {"effective_coordination_number": 3.35, "oxygen_bond_angstrom": 2.566, "share_of_its_oxygens_on_Si": 0.17, "share_of_its_oxygens_on_Hf": 0.92}}, "Si_O_Si_bridges": 47, "oxygens_on_one_Si": 2, "O_O_bonds": 0}, "structure_from_the_learned_potentials": {"cell_angstrom": [10.5, 10.5, 28.0], "elements": "O O O O Si O O Si O Si O Si O O O O O Si Si O O Si Si Si O Si O O O Si O O O Si Si O O O Si O Si O O Si O Si O O Si O O O O O Si O O O O O O Si O Si Si O O O Si O O Si O O Hf O O O O O Hf O Hf Hf O O O Hf Hf O Hf Hf O O Hf Hf O O O O O O O O O Hf O O Hf Hf O O O O O O O Hf O O O Hf Hf Hf O Hf Hf O O O Hf O O O Hf O O O Hf O Hf O Hf O O Tl Tl O Tl Tl", "tags": "111010101100111010101010011111110101000001110000000000011001110011110001112212122212112122222111111122121221212212112121112111222212211221112122111111", "positions_angstrom": [[2.295, 5.549, 11.698], [7.713, 8.342, 9.799], [9.655, 2.071, 12.198], [5.884, 2.443, 5.683], [0.483, 1.301, 11.645], [0.564, 1.267, 5.598], [7.035, 1.606, 12.187], [8.22, 1.629, 8.483], [8.706, 5.992, 9.623], [2.924, 5.915, 10.281], [4.979, 0.571, 7.448], [3.121, 4.092, 7.866], [6.47, 9.476, 11.87], [0.3, 8.685, 10.101], [0.888, 7.617, 12.571], [8.508, 2.124, 5.444], [9.006, 8.759, 12.056], [9.2, 8.319, 6.06], [1.508, 8.174, 9.16], [8.0, 7.351, 5.454], [5.7, 0.854, 10.062], [5.835, 0.018, 8.702], [7.584, 8.334, 11.409], [1.862, 1.843, 8.96], [3.276, 1.653, 5.814], [4.217, 8.017, 9.16], [8.405, 2.022, 9.996], [3.374, 4.715, 9.334], [10.022, 5.601, 11.87], [0.976, 5.936, 12.567], [7.959, 4.098, 11.522], [1.684, 6.609, 9.5], [7.012, 6.582, 7.731], [8.541, 5.595, 11.201], [3.934, 6.487, 6.353], [2.91, 8.933, 9.511], [9.583, 1.3, 7.68], [5.411, 6.386, 5.659], [4.66, 1.943, 6.633], [0.157, 7.94, 5.411], [6.974, 6.236, 6.13], [0.532, 10.252, 12.127], [3.069, 2.003, 10.14], [8.233, 2.493, 11.51], [1.915, 0.639, 7.869], [9.534, 1.0, 6.076], [1.792, 3.168, 7.998], [2.84, 7.321, 5.494], [8.152, 7.243, 8.692], [7.395, 0.229, 8.295], [2.162, 9.77, 5.608], [4.149, 7.168, 7.794], [7.429, 4.682, 5.812], [3.195, 5.057, 6.578], [1.643, 8.293, 5.991], [4.427, 0.872, 12.202], [4.22, 6.927, 10.379], [9.048, 9.944, 5.809], [7.467, 2.858, 7.725], [7.497, 6.734, 11.828], [3.616, 3.336, 12.745], [5.919, 0.54, 11.625], [4.41, 3.12, 7.722], [1.981, 0.748, 6.223], [3.338, 2.094, 11.788], [0.635, 1.539, 10.035], [5.454, 8.997, 9.0], [1.796, 1.851, 12.442], [7.337, 3.072, 6.117], [9.196, 7.953, 7.663], [1.437, 8.235, 7.588], [0.09, 8.76, 11.716], [7.474, 0.712, 18.828], [9.602, 8.787, 16.797], [2.218, 0.559, 22.161], [0.465, 6.957, 22.585], [5.86, 3.456, 16.956], [2.221, 9.805, 20.577], [7.466, 8.761, 18.805], [5.718, 9.813, 20.573], [9.217, 0.56, 22.159], [5.718, 7.286, 20.774], [9.158, 9.936, 18.391], [5.718, 0.562, 22.158], [0.489, 5.996, 18.852], [3.568, 1.9, 15.184], [5.718, 2.036, 20.768], [7.451, 2.14, 17.46], [7.469, 8.399, 21.057], [7.468, 4.517, 22.53], [5.717, 5.812, 22.162], [0.469, 3.145, 21.059], [3.969, 4.516, 22.534], [0.496, 3.424, 18.792], [0.521, 7.353, 17.326], [0.268, 2.299, 17.02], [7.485, 5.928, 18.392], [3.926, 5.956, 18.883], [0.605, 2.243, 15.014], [2.215, 3.416, 16.719], [0.468, 4.515, 22.53], [9.218, 7.281, 20.764], [0.705, 0.69, 18.141], [7.471, 6.959, 22.584], [5.28, 8.798, 16.793], [7.469, 3.149, 21.056], [2.218, 7.278, 20.771], [0.443, 8.694, 18.965], [3.967, 8.397, 21.061], [9.204, 4.939, 18.422], [7.468, 9.767, 22.532], [0.466, 9.764, 22.528], [7.481, 3.452, 18.985], [2.218, 2.028, 20.769], [5.873, 0.948, 16.864], [3.985, 8.683, 18.985], [3.966, 6.958, 22.589], [5.742, 4.929, 18.407], [9.219, 2.031, 20.769], [1.176, 5.045, 13.896], [3.918, 3.407, 18.809], [2.218, 4.762, 18.436], [3.967, 3.148, 21.059], [3.906, 7.333, 17.384], [2.225, 8.717, 16.93], [2.216, 9.946, 18.513], [2.217, 5.808, 22.162], [5.717, 4.564, 20.575], [3.967, 1.708, 22.585], [3.969, 9.766, 22.534], [4.209, 2.264, 17.056], [7.467, 1.71, 22.582], [9.215, 9.808, 20.574], [3.773, 0.664, 18.208], [5.763, 9.948, 18.371], [9.219, 4.558, 20.573], [0.468, 1.706, 22.588], [9.709, 5.997, 16.671], [2.216, 3.187, 14.44], [2.221, 6.187, 16.929], [9.218, 5.811, 22.156], [9.071, 3.461, 16.944], [0.469, 8.394, 21.056], [2.22, 4.557, 20.578], [5.283, 6.06, 16.757], [9.037, 10.127, 14.79], [3.89, 9.894, 14.791], [9.061, 0.961, 16.857], [9.024, 4.7, 14.731], [7.277, 7.317, 16.122]]}, "structure_after_r2SCAN": {"cell_angstrom": [10.5, 10.5, 28.0], "elements": "O O O O Si O O Si O Si O Si O O O O O Si Si O O Si Si Si O Si O O O Si O O O Si Si O O O Si O Si O O Si O Si O O Si O O O O O Si O O O O O O Si O Si Si O O O Si O O Si O O Hf O O O O O Hf O Hf Hf O O O Hf Hf O Hf Hf O O Hf Hf O O O O O O O O O Hf O O Hf Hf O O O O O O O Hf O O O Hf Hf Hf O Hf Hf O O O Hf O O O Hf O O O Hf O Hf O Hf O O Tl Tl O Tl Tl", "tags": "111010101100111010101010011111110101000001110000000000011001110011110001112212122212112122222111111122121221212212112121112111222212211221112122111111", "positions_angstrom": [[2.284, 5.628, 11.695], [7.708, 8.355, 9.775], [9.681, 2.162, 12.162], [5.884, 2.443, 5.683], [0.504, 1.38, 11.628], [0.564, 1.267, 5.598], [7.047, 1.661, 12.157], [8.22, 1.629, 8.483], [8.705, 5.997, 9.599], [2.934, 5.934, 10.28], [4.979, 0.571, 7.448], [3.121, 4.092, 7.866], [6.461, 9.527, 11.824], [0.302, 8.744, 10.067], [0.867, 7.718, 12.535], [8.508, 2.124, 5.444], [8.998, 8.866, 12.0], [9.2, 8.319, 6.06], [1.516, 8.203, 9.161], [8.0, 7.351, 5.454], [5.706, 0.889, 10.035], [5.835, 0.018, 8.702], [7.584, 8.386, 11.388], [1.862, 1.843, 8.96], [3.276, 1.653, 5.814], [4.222, 8.023, 9.158], [8.416, 2.035, 9.986], [3.362, 4.725, 9.33], [10.048, 5.666, 11.793], [0.96, 6.055, 12.534], [7.964, 4.143, 11.479], [1.703, 6.642, 9.491], [7.012, 6.582, 7.731], [8.548, 5.639, 11.187], [3.934, 6.487, 6.353], [2.924, 8.952, 9.501], [9.583, 1.3, 7.68], [5.411, 6.386, 5.659], [4.66, 1.943, 6.633], [0.157, 7.94, 5.411], [6.974, 6.236, 6.13], [0.553, 10.333, 12.09], [3.086, 1.999, 10.088], [8.247, 2.545, 11.489], [1.915, 0.639, 7.869], [9.534, 1.0, 6.076], [1.792, 3.168, 7.998], [2.84, 7.321, 5.494], [8.152, 7.243, 8.692], [7.395, 0.229, 8.295], [2.162, 9.77, 5.608], [4.149, 7.168, 7.794], [7.429, 4.682, 5.812], [3.195, 5.057, 6.578], [1.643, 8.293, 5.991], [4.442, 0.962, 12.163], [4.238, 6.933, 10.366], [9.048, 9.944, 5.809], [7.467, 2.858, 7.725], [7.521, 6.789, 11.811], [3.632, 3.484, 12.571], [5.927, 0.597, 11.603], [4.41, 3.12, 7.722], [1.981, 0.748, 6.223], [3.358, 2.173, 11.729], [0.63, 1.584, 10.014], [5.458, 9.0, 8.988], [1.827, 1.932, 12.392], [7.337, 3.072, 6.117], [9.196, 7.953, 7.663], [1.437, 8.235, 7.588], [0.079, 8.855, 11.68], [7.464, 1.202, 18.667], [9.618, 9.265, 16.608], [2.213, 1.072, 21.961], [0.461, 7.47, 22.385], [5.855, 3.92, 16.762], [2.217, 10.318, 20.377], [7.467, 9.242, 18.596], [5.714, 10.326, 20.373], [9.212, 1.073, 21.959], [5.714, 7.799, 20.574], [9.147, 10.402, 18.213], [5.713, 1.075, 21.958], [0.489, 6.487, 18.657], [3.585, 2.177, 15.064], [5.713, 2.549, 20.568], [7.446, 2.61, 17.293], [7.465, 8.912, 20.857], [7.464, 5.03, 22.33], [5.713, 6.325, 21.962], [0.465, 3.658, 20.859], [3.965, 5.029, 22.334], [0.506, 3.918, 18.591], [0.528, 7.828, 17.13], [0.266, 2.741, 16.865], [7.484, 6.417, 18.143], [3.924, 6.442, 18.69], [0.627, 2.448, 14.891], [2.225, 3.835, 16.497], [0.464, 5.028, 22.33], [9.214, 7.794, 20.564], [0.726, 1.172, 17.98], [7.467, 7.472, 22.384], [5.287, 9.26, 16.609], [7.464, 3.662, 20.856], [2.214, 7.791, 20.571], [0.448, 9.181, 18.764], [3.962, 8.91, 20.861], [9.198, 5.43, 18.228], [7.464, 10.28, 22.332], [0.462, 10.278, 22.328], [7.475, 3.959, 18.783], [2.214, 2.541, 20.569], [5.882, 1.41, 16.699], [3.98, 9.159, 18.78], [3.962, 7.471, 22.389], [5.746, 5.407, 18.198], [9.215, 2.544, 20.57], [1.143, 5.231, 13.888], [3.909, 3.898, 18.605], [2.218, 5.238, 18.241], [3.963, 3.661, 20.859], [3.901, 7.789, 17.19], [2.224, 9.189, 16.731], [2.222, 10.414, 18.33], [2.213, 6.321, 21.962], [5.713, 5.077, 20.375], [3.963, 2.221, 22.385], [3.965, 10.279, 22.334], [4.22, 2.706, 16.895], [7.463, 2.222, 22.383], [9.211, 10.322, 20.374], [3.784, 1.137, 18.063], [5.76, 10.427, 18.189], [9.215, 5.071, 20.373], [0.464, 2.219, 22.388], [9.723, 6.469, 16.468], [2.21, 3.413, 14.324], [2.222, 6.641, 16.724], [9.213, 6.324, 21.956], [9.077, 3.928, 16.754], [0.465, 8.907, 20.856], [2.216, 5.07, 20.378], [5.268, 6.522, 16.544], [9.113, 10.62, 14.637], [3.826, 10.197, 14.684], [9.062, 1.428, 16.714], [8.858, 5.193, 14.649], [7.241, 7.824, 15.882]]}, "run_times": ["melt and quench of 2 cells with the learned potential PET-MAD, 64 runs (150 atoms): 1,851 to 4,333 s each on 4 vCPUs (AMD EPYC, Intel Xeon).", "r²SCAN relaxation, 127 runs (150 atoms): 107 to 1,980 s each on 16 vCPUs (AMD EPYC, Intel Xeon).", "HSE06 single point, 4 runs (150 atoms): 478 to 861 s each on 16 vCPUs (AMD EPYC, Intel Xeon)."]}